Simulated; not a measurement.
{"formula": "CeRhSi2", "space_group": "Cmcm", "property": "magnetic ground state among collinear orders", "method": {"name": "r²SCAN", "program": "dft", "known_error": "On compounds of Ce, Yb and the actinides in our tests, it told rightly whether a magnet has a net moment or is an antiferromagnet in 29 of 41, and gave moments to 30 of 43 that have no magnetic order."}, "notes": ["The moments are spins alone, and a site's is that within a sphere whose radius is about 0.4 of its atom's shortest bond.", "r²SCAN leaves the 4f electron of trivalent Ce at the Fermi level, which can make an insulator a metal. A partly filled 4f shell has several states in r²SCAN, and a calculation can end in one that is up to 0.1 eV per atom above the lowest.", "r²SCAN can give a metal moments that are too large, or that the real one lacks, and can choose the wrong order.", "The moment on Ce is the spin alone, without the orbital moment, which opposes the spin and is usually larger."], "caution": "Some of these results are doubtful; see the notes after them.", "values": {"magnetic_order": "antiferromagnetic", "kind_of_order_is_decided_in_this_method": true, "net_moment_μB_per_formula_unit": 0.0, "site_moments_μB": {"Ce": [0.75, -0.75]}, "list_of_orders": [{"order": "the ground state's order (spins opposed in half of the Ce–Ce pairs at 4.12 Å, all at 4.16 Å, none at 4.21 Å and half at 5.68 Å)", "energy_meV_per_magnetic_atom": -7.5}, {"order": "spins opposed in all of the Ce–Ce pairs at 4.12 Å, none at 4.16 Å, none at 4.21 Å and all at 5.68 Å", "energy_meV_per_magnetic_atom": -5.6}, {"order": "spins opposed in all of the Ce–Ce pairs at 4.12 Å, none at 4.16 Å, none at 4.21 Å and none at 5.68 Å", "energy_meV_per_magnetic_atom": -5.1}, {"order": "spins opposed in none of the Ce–Ce pairs at 4.12 Å, none at 4.16 Å, none at 4.21 Å and all at 5.68 Å", "energy_meV_per_magnetic_atom": -4.9}, {"order": "parallel spins", "energy_meV_per_magnetic_atom": 0}]}, "structure": {"cell": {"a": 4.236, "b": 16.81, "c": 4.162}, "sites": [["Ce", "4c", 0, 0.1061, 0.25], ["Rh", "4c", 0, 0.3209, 0.25], ["Si", "4c", 0, 0.4615, 0.25], ["Si", "4c", 0, 0.7506, 0.25]], "relaxed_in": "r²SCAN", "starting_structure": "a calculated one from the Materials Project"}, "measured": ["Measurements find no magnetic order, down to 1.72 K, by magnetic susceptibility, on a polycrystal (Kaczorowski et al., arXiv:1004.4731, 2010)."], "ground_state": {"method": "r²SCAN", "program": "dft", "energy_above_hull_meV_per_atom": 14}, "notes_on_the_results": {"notes": ["By their coarse meshes of k-points, the list's energies can be several meV off.", "Learned potentials relaxed some other structures of this formula and put them higher, and DFT didn't calculate them, so one may still be lower.", "Spins are opposed in half of the Ce–Ce pairs at 4.13 Å and in all at 4.16 Å. The spins form (001) layers 2.1 Å apart, two up and two down.", "This is the lowest state found from nine collinear starts. The list's distances and energies, per Ce, are from rougher runs with fewer k-points, on the structure relaxed from parallel spins. With the two compared states relaxed and with the full k-points, this state lies 6.8 meV per Ce below parallel spins. The list leaves out further states, from −3.5 up.", "In its magnetic order, a distortion strains the crystal by up to 0.2%, which is averaged out in the structure that is given."]}}